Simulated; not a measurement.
{"material": "amorphous La₀.₈Ta₀.₂O₁.₇ on Si", "family": "amorphous insulators on silicon, germanium and other cubic channels", "design": {"channel": "Si", "host": "La", "guest": "Ta", "share": 0.2, "nitrogen": 0}, "what": "one periodic stack of amorphous La₀.₈Ta₀.₂O₁.₇ and Si(001), with two interfaces", "formula": "La32Ta8O84Si88", "method": "A stack is periodic, with two abrupt interfaces on Si(001), and has no native oxide, interlayer, hydrogen or fixed charge. The insulator has just enough extra anions to take the electrons of the faces' cut bonds. The insulator was melted and quenched between the faces by the learned potential PET-MAD, with every mass set to 25 u, under restraints that keep the channel whole, its back bonds free of anions, the anions apart and the film unpolarised. Then r²SCAN relaxed it for up to about eight steps at one k-point, with the channel's inner planes held, and lined up the two sides by the potentials at their atoms. The insulator's edges are medians over 6 cells of the glass alone, which PET-MAD quenched and r²SCAN relaxed. They are from PBE0 with 1/ε∞ of exact exchange, in one snapshot of PET-MAD's zero-point and 300 K vibrations. The channel's edges are HSE06's at r²SCAN's lattice, with the valence edge raised as spin–orbit coupling raises r²SCAN's. The code is our DFT code, but for the channel's lattice and spin–orbit shift and the glass's ε∞, which are VASP's.", "check_against_measurements": {"summary": "This method failed its check, against internal photoemission from one group on 12 channels and photoemission from seven groups on silicon. Between channels, a change in the insulator's conduction edge over the channel's valence edge was 0.68 eV off (root mean square), where 0.5 was allowed and predicting no change gives 0.70. A change of insulator was 0.69 eV off for electrons, against 0.64, and 0.87 for holes, against 0.92. Without silica, both were about twice as far off as predicting no change. Against internal photoemission, the conduction edges of insulators other than silica lay 0.5 eV too low on silicon, on average, and 0.5 eV too high on germanium. Barriers for holes were 0.7 eV too high on average, and Al₂O₃'s and HfO₂'s on silicon 0.9 to 2.3 eV too high. Nine of the alloy channels weren't compared, SiGe among them. The channel's gap, which the barrier for electrons subtracts, is unchecked, as are the density, the permittivity and the bonds.", "properties": {}}, "caveats": ["The potential feels no long-range field, and it sets where the ions near the interface end up, and so the interface's dipole. Melting eight pairs again in r²SCAN moved their mean barriers by up to 0.7 eV, and the standard errors leave that out.", "A stack has a gap if r²SCAN gives it over 0.3 eV at its one k-point. The others are averaged in, and the mean is unsound if they are the majority.", "By our own rule, a cell is partly crystallised if its cations' strongest Bragg peak is over half a perfect crystal's. Glassy ones have 0.15 to 0.4 of it, and some lie between.", "The hybrid's gaps of these glasses can miss those of real films by about 2 eV either way. Silica's is 9.9 eV against a measured 8.9 (Afanas'ev and Stesmans, 2000)."], "against_photoemission": "This very pair wasn't compared. In the check's AlLaO₃ on Si, the insulator's conduction edge over the channel's valence edge is within 0.1 eV of one group's measured value, and the barrier for holes is 0.36 eV above what follows from that group's gap of the insulator. In the check's LaLuO₃ on Si, the insulator's conduction edge over the channel's valence edge is 0.12 eV below one group's measured value, and the barrier for holes is 0.21 eV above what follows from that group's gap of the insulator. In the check's LaScO₃ on Si, the insulator's conduction edge over the channel's valence edge is 0.18 eV below one group's measured value, and the barrier for holes is within 0.1 eV of what follows from that group's gap of the insulator. This design may miss by another amount.", "this_stack": {"electron_barrier_ev": 2.189, "hole_barrier_ev": 2.182, "r2scan_gap_at_one_k_point_ev": 1.187}, "mean_of_all_stacks": {"electron_barrier_ev": 2.065, "hole_barrier_ev": 2.306, "percent_with_a_gap": 90.0}, "partly_crystallised": false, "strongest_bragg_peak_of_the_cations": 0.3, "mean_atom_of_the_channel_faces": {"bonds_to_insulator_anions": 2.0, "bonds_to_insulator_cations": 0.0, "bonds_along_the_face": 0.0, "share_with_under_four_bonds": 0.0}, "largest_force_left_ev_angstrom": 0.13, "quench_ps": 14.1, "structure_from_learned_potential": {"lattice_angstrom": [[10.88, 0.0, 0.0], [0.0, 10.88, 0.0], [0.0, 0.0, 32.695]], "sites_fractional": [["Si", 0.986, 0.9736, 0.4111], ["Si", 0.2728, 0.2707, 0.4158], ["Si", 0.0159, 0.5217, 0.415], ["Si", 0.2196, 0.7325, 0.4185], ["Si", 0.5281, 0.0123, 0.4187], ["Si", 0.7202, 0.2321, 0.414], ["Si", 0.4767, 0.4797, 0.4194], ["Si", 0.7793, 0.763, 0.4173], ["Si", 0.1273, 0.3766, 0.3749], ["Si", 0.3787, 0.12, 0.3772], ["Si", 0.1273, 0.8692, 0.3714], ["Si", 0.3715, 0.6266, 0.3788], ["Si", 0.6164, 0.3766, 0.3744], ["Si", 0.8726, 0.1252, 0.3746], ["Si", 0.6301, 0.8695, 0.3771], ["Si", 0.8747, 0.6227, 0.3731], ["Si", 0.0006, 0.2506, 0.3336], ["Si", 0.2524, 0.0013, 0.3333], ["Si", 0.9982, 0.7478, 0.3311], ["Si", 0.2521, 0.5031, 0.3335], ["Si", 0.4971, 0.2474, 0.3329], ["Si", 0.7484, 0.9972, 0.3331], ["Si", 0.499, 0.7484, 0.3354], ["Si", 0.747, 0.4978, 0.3331], ["Si", 0.125, 0.125, 0.2912], ["Si", 0.375, 0.375, 0.2912], ["Si", 0.125, 0.625, 0.2912], ["Si", 0.375, 0.875, 0.2912], ["Si", 0.625, 0.125, 0.2912], ["Si", 0.875, 0.375, 0.2912], ["Si", 0.625, 0.625, 0.2912], ["Si", 0.875, 0.875, 0.2912], ["Si", 0.0, 0.0, 0.2496], ["Si", 0.25, 0.25, 0.2496], ["Si", 0.0, 0.5, 0.2496], ["Si", 0.25, 0.75, 0.2496], ["Si", 0.5, 0.0, 0.2496], ["Si", 0.75, 0.25, 0.2496], ["Si", 0.5, 0.5, 0.2496], ["Si", 0.75, 0.75, 0.2496], ["Si", 0.125, 0.375, 0.208], ["Si", 0.375, 0.125, 0.208], ["Si", 0.125, 0.875, 0.208], ["Si", 0.375, 0.625, 0.208], ["Si", 0.625, 0.375, 0.208], ["Si", 0.875, 0.125, 0.208], ["Si", 0.625, 0.875, 0.208], ["Si", 0.875, 0.625, 0.208], ["Si", 0.0, 0.25, 0.1664], ["Si", 0.25, 0.0, 0.1664], ["Si", 0.0, 0.75, 0.1664], ["Si", 0.25, 0.5, 0.1664], ["Si", 0.5, 0.25, 0.1664], ["Si", 0.75, 0.0, 0.1664], ["Si", 0.5, 0.75, 0.1664], ["Si", 0.75, 0.5, 0.1664], ["Si", 0.125, 0.125, 0.1248], ["Si", 0.375, 0.375, 0.1248], ["Si", 0.125, 0.625, 0.1248], ["Si", 0.375, 0.875, 0.1248], ["Si", 0.625, 0.125, 0.1248], ["Si", 0.875, 0.375, 0.1248], ["Si", 0.625, 0.625, 0.1248], ["Si", 0.875, 0.875, 0.1248], ["Si", 0.9961, 0.0034, 0.0833], ["Si", 0.2513, 0.2481, 0.0834], ["Si", 0.0001, 0.4999, 0.0821], ["Si", 0.2506, 0.7503, 0.0816], ["Si", 0.4995, 0.9988, 0.0817], ["Si", 0.7507, 0.2509, 0.0819], ["Si", 0.5004, 0.503, 0.0836], ["Si", 0.7484, 0.7491, 0.0835], ["Si", 0.1258, 0.3706, 0.0416], ["Si", 0.3774, 0.1278, 0.0398], ["Si", 0.1179, 0.8762, 0.0419], ["Si", 0.3796, 0.6251, 0.0393], ["Si", 0.6294, 0.3846, 0.0421], ["Si", 0.8728, 0.1252, 0.0388], ["Si", 0.6232, 0.8692, 0.0403], ["Si", 0.8711, 0.6248, 0.0413], ["Si", 0.0195, 0.2326, 0.998], ["Si", 0.2214, 0.0239, 0.0022], ["Si", 0.9696, 0.7697, 0.0003], ["Si", 0.2736, 0.4712, 0.0018], ["Si", 0.4895, 0.2808, 0.0019], ["Si", 0.7648, 0.9757, 0.9996], ["Si", 0.5273, 0.7256, 0.9949], ["Si", 0.7357, 0.5202, 0.9968], ["La", 0.1404, 0.1848, 0.8994], ["La", 0.1361, 0.1633, 0.5758], ["O", 0.2585, 0.7083, 0.8869], ["O", 0.6352, 0.0468, 0.5656], ["O", 0.4088, 0.9054, 0.8778], ["O", 0.8795, 0.5237, 0.5449], ["O", 0.8373, 0.9443, 0.6833], ["O", 0.6067, 0.3913, 0.7395], ["O", 0.2684, 0.9576, 0.9608], ["O", 0.1386, 0.4883, 0.6801], ["La", 0.0675, 0.988, 0.6964], ["La", 0.7328, 0.3401, 0.8011], ["O", 0.73, 0.1926, 0.6964], ["O", 0.1243, 0.1286, 0.9845], ["O", 0.7081, 0.4372, 0.6584], ["O", 0.3881, 0.0492, 0.7939], ["O", 0.1194, 0.6463, 0.7917], ["O", 0.212, 0.5282, 0.9612], ["O", 0.9564, 0.1874, 0.5261], ["La", 0.2881, 0.4657, 0.6304], ["O", 0.7739, 0.7238, 0.7477], ["La", 0.5941, 0.8706, 0.5228], ["O", 0.9223, 0.2232, 0.8116], ["O", 0.149, 0.3896, 0.8824], ["O", 0.3535, 0.5179, 0.7609], ["O", 0.6184, 0.6607, 0.5358], ["La", 0.3956, 0.3036, 0.7634], ["O", 0.8563, 0.1164, 0.6013], ["O", 0.0089, 0.8671, 0.8285], ["Ta", 0.452, 0.7259, 0.8782], ["La", 0.7659, 0.209, 0.9222], ["O", 0.7756, 0.2953, 0.4546], ["O", 0.5701, 0.21, 0.6337], ["O", 0.2978, 0.8308, 0.7587], ["O", 0.3024, 0.2651, 0.6084], ["O", 0.9885, 0.0621, 0.7634], ["La", 0.5623, 0.646, 0.7694], ["O", 0.5275, 0.0229, 0.7057], ["O", 0.3913, 0.8083, 0.5414], ["O", 0.6929, 0.3598, 0.8764], ["La", 0.2239, 0.8694, 0.8275], ["O", 0.3409, 0.1741, 0.9131], ["O", 0.49, 0.7259, 0.7048], ["O", 0.4602, 0.9191, 0.6291], ["O", 0.1994, 0.582, 0.5746], ["Ta", 0.4738, 0.7551, 0.6496], ["O", 0.9557, 0.4641, 0.4561], ["O", 0.0516, 0.2165, 0.7035], ["La", 0.4923, 0.2332, 0.5635], ["O", 0.1699, 0.3155, 0.7799], ["O", 0.2801, 0.045, 0.7158], ["O", 0.4336, 0.3137, 0.6886], ["La", 0.2183, 0.8263, 0.5885], ["O", 0.4955, 0.4404, 0.5596], ["O", 0.7118, 0.5578, 0.814], ["O", 0.4668, 0.7792, 0.9525], ["O", 0.701, 0.0262, 0.9587], ["Ta", 0.4121, 0.9574, 0.7473], ["La", 0.2458, 0.5123, 0.8279], ["La", 0.4071, 0.5983, 0.5272], ["O", 0.247, 0.7949, 0.4619], ["O", 0.6296, 0.161, 0.7867], ["La", 0.7422, 0.5003, 0.4877], ["O", 0.3806, 0.3758, 0.9854], ["O", 0.9171, 0.3775, 0.7471], ["O", 0.7954, 0.4688, 0.9547], ["La", 0.8426, 0.7322, 0.6841], ["O", 0.0572, 0.3953, 0.6006], ["O", 0.4101, 0.6909, 0.8244], ["Ta", 0.0103, 0.5597, 0.5803], ["O", 0.6329, 0.6247, 0.9813], ["O", 0.8081, 0.9738, 0.5171], ["O", 0.7519, 0.7102, 0.4627], ["O", 0.8877, 0.8675, 0.4276], ["O", 0.9216, 0.5896, 0.8712], ["O", 0.4684, 0.6081, 0.6164], ["La", 0.4685, 0.3326, 0.8944], ["La", 0.3676, 0.1128, 0.6568], ["O", 0.1275, 0.9575, 0.5366], ["La", 0.9608, 0.3863, 0.6701], ["La", 0.9901, 0.2432, 0.461], ["La", 0.5813, 0.9967, 0.8355], ["O", 0.9801, 0.2827, 0.9528], ["O", 0.6171, 0.7698, 0.869], ["La", 0.0186, 0.4992, 0.925], ["O", 0.5307, 0.5264, 0.4629], ["O", 0.7085, 0.274, 0.5397], ["La", 0.7313, 0.0143, 0.7453], ["O", 0.7944, 0.9727, 0.8138], ["O", 0.9157, 0.585, 0.6277], ["Ta", 0.9536, 0.0383, 0.8288], ["O", 0.026, 0.7087, 0.9592], ["O", 0.373, 0.3741, 0.4308], ["O", 0.413, 0.3663, 0.829], ["O", 0.5579, 0.8784, 0.7719], ["La", 0.9109, 0.6877, 0.8047], ["O", 0.1145, 0.6272, 0.4293], ["O", 0.1736, 0.0189, 0.6275], ["La", 0.2143, 0.6519, 0.7239], ["La", 0.2727, 0.0057, 0.4844], ["Ta", 0.6152, 0.3169, 0.6857], ["La", 0.24, 0.7435, 0.9545], ["La", 0.6702, 0.5586, 0.5966], ["O", 0.4875, 0.9593, 0.4632], ["La", 0.6802, 0.0239, 0.6395], ["O", 0.6266, 0.123, 0.4283], ["O", 0.2075, 0.2147, 0.4562], ["O", 0.0409, 0.7801, 0.704], ["Ta", 0.7983, 0.1297, 0.5485], ["O", 0.1312, 0.0653, 0.8397], ["O", 0.0438, 0.0183, 0.4548], ["La", 0.9742, 0.8513, 0.5054], ["O", 0.2941, 0.7327, 0.6515], ["O", 0.9177, 0.0956, 0.8823], ["O", 0.8715, 0.8758, 0.9867], ["O", 0.5907, 0.1287, 0.8886], ["La", 0.4742, 0.0266, 0.9388], ["O", 0.0206, 0.7349, 0.5643], ["O", 0.4876, 0.5642, 0.8975], ["O", 0.6572, 0.7535, 0.6356], ["La", 0.7146, 0.5727, 0.8876], ["O", 0.5608, 0.2394, 0.9609], ["O", 0.3205, 0.1292, 0.5373], ["Ta", 0.0241, 0.2488, 0.7615]]}, "structure_after_r2scan": {"lattice_angstrom": [[10.88, 0.0, 0.0], [0.0, 10.88, 0.0], [0.0, 0.0, 32.695]], "sites_fractional": [["Si", 0.9846, 0.9697, 0.4116], ["Si", 0.2757, 0.268, 0.4155], ["Si", 0.0198, 0.5206, 0.4138], ["Si", 0.2274, 0.7253, 0.4169], ["Si", 0.5254, 0.0131, 0.4209], ["Si", 0.7227, 0.2273, 0.4134], ["Si", 0.4792, 0.4766, 0.4184], ["Si", 0.7801, 0.7586, 0.4174], ["Si", 0.1298, 0.374, 0.3742], ["Si", 0.3804, 0.1186, 0.377], ["Si", 0.1291, 0.8674, 0.3725], ["Si", 0.375, 0.6215, 0.3768], ["Si", 0.6201, 0.3739, 0.3743], ["Si", 0.8737, 0.1211, 0.3739], ["Si", 0.6271, 0.8673, 0.3792], ["Si", 0.8777, 0.6227, 0.3724], ["Si", 0.0004, 0.2496, 0.3333], ["Si", 0.2519, 0.0006, 0.3334], ["Si", 0.9999, 0.7487, 0.331], ["Si", 0.252, 0.5012, 0.3326], ["Si", 0.4976, 0.2469, 0.3327], ["Si", 0.7455, 0.994, 0.3336], ["Si", 0.4999, 0.7488, 0.3349], ["Si", 0.7482, 0.4979, 0.3329], ["Si", 0.125, 0.125, 0.2912], ["Si", 0.375, 0.375, 0.2912], ["Si", 0.125, 0.625, 0.2912], ["Si", 0.375, 0.875, 0.2912], ["Si", 0.625, 0.125, 0.2912], ["Si", 0.875, 0.375, 0.2912], ["Si", 0.625, 0.625, 0.2912], ["Si", 0.875, 0.875, 0.2912], ["Si", 0.0, 0.0, 0.2496], ["Si", 0.25, 0.25, 0.2496], ["Si", 0.0, 0.5, 0.2496], ["Si", 0.25, 0.75, 0.2496], ["Si", 0.5, 0.0, 0.2496], ["Si", 0.75, 0.25, 0.2496], ["Si", 0.5, 0.5, 0.2496], ["Si", 0.75, 0.75, 0.2496], ["Si", 0.125, 0.375, 0.208], ["Si", 0.375, 0.125, 0.208], ["Si", 0.125, 0.875, 0.208], ["Si", 0.375, 0.625, 0.208], ["Si", 0.625, 0.375, 0.208], ["Si", 0.875, 0.125, 0.208], ["Si", 0.625, 0.875, 0.208], ["Si", 0.875, 0.625, 0.208], ["Si", 0.0, 0.25, 0.1664], ["Si", 0.25, 0.0, 0.1664], ["Si", 0.0, 0.75, 0.1664], ["Si", 0.25, 0.5, 0.1664], ["Si", 0.5, 0.25, 0.1664], ["Si", 0.75, 0.0, 0.1664], ["Si", 0.5, 0.75, 0.1664], ["Si", 0.75, 0.5, 0.1664], ["Si", 0.125, 0.125, 0.1248], ["Si", 0.375, 0.375, 0.1248], ["Si", 0.125, 0.625, 0.1248], ["Si", 0.375, 0.875, 0.1248], ["Si", 0.625, 0.125, 0.1248], ["Si", 0.875, 0.375, 0.1248], ["Si", 0.625, 0.625, 0.1248], ["Si", 0.875, 0.875, 0.1248], ["Si", 0.9953, 0.0045, 0.0834], ["Si", 0.2499, 0.2497, 0.0834], ["Si", 0.9993, 0.5012, 0.0823], ["Si", 0.2495, 0.7517, 0.082], ["Si", 0.4984, 0.0006, 0.0819], ["Si", 0.7496, 0.2522, 0.0821], ["Si", 0.5003, 0.5035, 0.0838], ["Si", 0.7483, 0.75, 0.0839], ["Si", 0.1251, 0.3742, 0.0416], ["Si", 0.3766, 0.1301, 0.0398], ["Si", 0.118, 0.8779, 0.0422], ["Si", 0.3788, 0.6275, 0.0405], ["Si", 0.63, 0.3865, 0.042], ["Si", 0.8718, 0.1276, 0.0393], ["Si", 0.6239, 0.8723, 0.0414], ["Si", 0.8723, 0.6275, 0.0415], ["Si", 0.0177, 0.2363, 0.9984], ["Si", 0.2198, 0.0266, 0.0024], ["Si", 0.9705, 0.7734, 0.0003], ["Si", 0.2728, 0.4774, 0.002], ["Si", 0.4881, 0.2841, 0.0019], ["Si", 0.7644, 0.9782, 1.0], ["Si", 0.525, 0.7302, 0.997], ["Si", 0.7347, 0.5259, 0.997], ["La", 0.1373, 0.1912, 0.8987], ["La", 0.1291, 0.1803, 0.5752], ["O", 0.254, 0.7119, 0.8816], ["O", 0.6259, 0.0944, 0.5673], ["O", 0.4014, 0.9097, 0.8769], ["O", 0.8732, 0.5503, 0.5406], ["O", 0.8347, 0.9646, 0.6825], ["O", 0.605, 0.4173, 0.7388], ["O", 0.2649, 0.9621, 0.9605], ["O", 0.1317, 0.5043, 0.6756], ["La", 0.0687, 0.0026, 0.6968], ["La", 0.7283, 0.3524, 0.8001], ["O", 0.7227, 0.211, 0.6963], ["O", 0.1215, 0.131, 0.9857], ["O", 0.7075, 0.4524, 0.657], ["O", 0.3839, 0.0424, 0.79], ["O", 0.1094, 0.6461, 0.7875], ["O", 0.2113, 0.5354, 0.9617], ["O", 0.9487, 0.2192, 0.5254], ["La", 0.2818, 0.4944, 0.6225], ["O", 0.7732, 0.7207, 0.7439], ["La", 0.5529, 0.9099, 0.5371], ["O", 0.9173, 0.2359, 0.8101], ["O", 0.1459, 0.3955, 0.8821], ["O", 0.3515, 0.5272, 0.7588], ["O", 0.5834, 0.7012, 0.5411], ["La", 0.3973, 0.2945, 0.7641], ["O", 0.8497, 0.1582, 0.6009], ["O", 1.0, 0.8784, 0.8241], ["Ta", 0.4474, 0.7323, 0.8729], ["La", 0.7625, 0.2129, 0.9205], ["O", 0.7781, 0.2884, 0.4545], ["O", 0.5649, 0.2393, 0.6326], ["O", 0.2773, 0.8436, 0.7557], ["O", 0.296, 0.2837, 0.6066], ["O", 0.9874, 0.0762, 0.7628], ["La", 0.5618, 0.6431, 0.7644], ["O", 0.5287, 0.0257, 0.7004], ["O", 0.353, 0.8367, 0.5379], ["O", 0.6882, 0.3686, 0.8763], ["La", 0.2185, 0.8822, 0.8233], ["O", 0.3376, 0.1813, 0.9137], ["O", 0.4584, 0.7773, 0.7068], ["O", 0.4533, 0.924, 0.6199], ["O", 0.1807, 0.6094, 0.5694], ["Ta", 0.4689, 0.7709, 0.65], ["O", 0.9574, 0.4612, 0.4543], ["O", 0.0445, 0.2295, 0.7023], ["La", 0.4761, 0.2665, 0.562], ["O", 0.168, 0.3246, 0.7789], ["O", 0.2856, 0.0535, 0.7125], ["O", 0.4329, 0.3104, 0.6927], ["La", 0.1973, 0.8444, 0.59], ["O", 0.4495, 0.4789, 0.5617], ["O", 0.7029, 0.5671, 0.8134], ["O", 0.464, 0.7887, 0.9559], ["O", 0.6992, 0.0309, 0.9596], ["Ta", 0.4115, 0.9505, 0.7417], ["La", 0.2427, 0.5163, 0.8237], ["La", 0.3918, 0.631, 0.5168], ["O", 0.2749, 0.778, 0.4599], ["O", 0.6107, 0.1805, 0.7839], ["La", 0.7487, 0.4909, 0.4857], ["O", 0.3799, 0.3808, 0.9863], ["O", 0.9145, 0.3948, 0.7464], ["O", 0.7948, 0.4791, 0.9544], ["La", 0.8431, 0.7492, 0.6804], ["O", 0.0484, 0.4143, 0.5969], ["O", 0.4128, 0.7006, 0.8189], ["Ta", 0.9976, 0.5788, 0.5786], ["O", 0.63, 0.6292, 0.9827], ["O", 0.7948, 0.0102, 0.5209], ["O", 0.7599, 0.6985, 0.4619], ["O", 0.8832, 0.8678, 0.4281], ["O", 0.9155, 0.5948, 0.8702], ["O", 0.4836, 0.598, 0.6367], ["La", 0.4644, 0.3403, 0.894], ["La", 0.3665, 0.129, 0.6542], ["O", 0.1059, 0.9755, 0.5371], ["La", 0.9558, 0.3993, 0.6671], ["La", 0.9949, 0.2417, 0.4594], ["La", 0.5688, 0.006, 0.8325], ["O", 0.9773, 0.2872, 0.9534], ["O", 0.613, 0.7793, 0.8683], ["La", 0.0166, 0.5052, 0.9235], ["O", 0.5324, 0.5262, 0.4618], ["O", 0.6991, 0.3208, 0.5395], ["La", 0.7256, 0.0301, 0.7439], ["O", 0.7852, 0.9951, 0.8126], ["O", 0.8995, 0.5949, 0.6259], ["Ta", 0.9484, 0.0506, 0.8267], ["O", 0.0268, 0.7137, 0.9591], ["O", 0.3742, 0.373, 0.4308], ["O", 0.4088, 0.3705, 0.8288], ["O", 0.5618, 0.8896, 0.7692], ["La", 0.906, 0.6909, 0.8024], ["O", 0.1202, 0.6234, 0.4289], ["O", 0.1646, 0.0393, 0.6276], ["La", 0.209, 0.6567, 0.7215], ["La", 0.2631, 0.9968, 0.4873], ["Ta", 0.6107, 0.3367, 0.6852], ["La", 0.2405, 0.7496, 0.9487], ["La", 0.6545, 0.5752, 0.5966], ["O", 0.482, 0.9704, 0.4662], ["La", 0.6819, 0.0541, 0.6396], ["O", 0.6262, 0.1227, 0.4286], ["O", 0.2115, 0.2104, 0.4559], ["O", 0.0428, 0.7938, 0.6974], ["Ta", 0.7886, 0.1712, 0.5487], ["O", 0.1276, 0.0743, 0.8391], ["O", 0.0405, 0.0158, 0.4553], ["La", 0.9412, 0.8699, 0.5108], ["O", 0.2934, 0.734, 0.644], ["O", 0.9157, 0.1056, 0.8811], ["O", 0.8702, 0.8777, 0.9868], ["O", 0.5873, 0.133, 0.8875], ["La", 0.4721, 0.0308, 0.9374], ["O", 0.9947, 0.7615, 0.5701], ["O", 0.4799, 0.5742, 0.8958], ["O", 0.6498, 0.7736, 0.6355], ["La", 0.7092, 0.5827, 0.8872], ["O", 0.5585, 0.2436, 0.9608], ["O", 0.3231, 0.1308, 0.5384], ["Ta", 0.0196, 0.2642, 0.76]]}, "definitions": "The barrier for holes is the channel's valence edge less the insulator's, and that for electrons is the insulator's conduction edge less the channel's. By our own rule, the glass's valence edge passes over one filled level for every 20 anions, which in oxides usually puts it 0.2 to 0.7 eV under the highest, and with nitrogen can put it further. Its conduction edge passes over up to as many empty levels that are spread over fewer than ten atoms.", "run_times": ["r²SCAN and HSE06 on the channel's crystal in our DFT code (8 atoms): 26 s on 16 vCPUs (Intel Xeon).", "melt, quench and vibrations of the glass with PET-MAD, 6 runs (92 atoms): 777 to 932 s each on 4 vCPUs (Intel Xeon).", "r²SCAN relaxation of the glass in our DFT code, 6 runs (92 atoms): 192 to 1,017 s each on 16 vCPUs (AMD EPYC, Intel Xeon).", "levels of the glass in our DFT code, once with HSE06 and twice with dielectric-dependent PBE0, 6 runs (92 atoms): 218 to 322 s each on 16 vCPUs (AMD EPYC).", "melt and quench of the insulator on the channel with PET-MAD, 10 runs (212 atoms): 1,022 to 1,381 s each on 16 vCPUs (AMD EPYC).", "r²SCAN relaxation of the stack in our DFT code, 10 runs (212 atoms): 130 to 277 s each on 16 vCPUs (AMD EPYC, Intel Xeon)."]}